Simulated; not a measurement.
{"formula": "Pd5Cu6Au", "space_group": "Immm", "property": "Bader charges", "method": {"name": "r²SCAN, with Bader's analysis of the density", "program": "our DFT code", "known_error": "In our tests on over 100 crystals, our DFT code's and VASP's mean charges of an element differed by 0.01 e in the median, and by about 0.3 e at most, in perchlorates, where our DFT code's match a calculation with all the electrons."}, "notes": ["A Bader charge is not an oxidation state: in a salt it's usually smaller, and in an alloy it also counts how the atoms share the space.", "Our own script averages the atoms' charges, and gives any maximum of the density on a bond between two like atoms of a non-metal or metalloid to those atoms.", "Electrons between the atoms, as in an electride, count as an atom's unless the density has a maximum there.", "The values leave out spin–orbit coupling."], "values": {"mean_charges_e": {"Pd": -0.25, "Cu": 0.27, "Au": -0.38}, "mean_basin_volumes_Å3": {"Pd": 15.6, "Cu": 10.8, "Au": 17.6}}, "structure": {"cell": {"a": 4.229, "b": 5.997, "c": 12.686}, "sites": [["Pd", "2a", 0, 0, 0], ["Pd", "4i", 0, 0, 0.3342], ["Pd", "4j", 0.5, 0, 0.1677], ["Cu", "4h", 0, 0.2563, 0.5], ["Cu", "8l", 0, 0.2469, 0.1681], ["Au", "2d", 0.5, 0, 0.5]], "relaxed_in": "r²SCAN", "starting_structure": "a calculated one from the Alexandria database"}, "ground_state": {"method": "r²SCAN", "program": "our DFT code", "energy_above_hull_meV_per_atom": 0, "magnetic_order": "none"}, "run_times": {"this_property": ["Our DFT code, r²SCAN single point with Bader charges (12 atoms, 540 k-points): 43 s on 4 vCPUs (Intel Xeon)."]}}